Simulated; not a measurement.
{"formula": "Zn2SeS", "space_group": "P3m1", "property": "point defect", "of": {"defect": "F on Se's site"}, "method": {"name": "DD-RSH-CAM supercell at one k-point, with the atoms held where r²SCAN left them after a search in PBEsol, and corrected for its size", "program": "VASP 6.6.1, with our DFT code for the band gap and the permittivities, and pydefect 0.10.1 for the correction", "known_error": "Seventeen donors' levels were 0.19 eV from measured ones on average, but the six deeper than 0.1 eV were 0.4 off and the worst 1.7."}, "notes": ["Charges from +1 to −3 were calculated, in a supercell of 48 atoms whose images lie 10.1 Å apart. There, at one mean-value k-point, away from Γ, VASP relaxed 18 defect structures with PBEsol, and then, with r²SCAN, the best at each charge that the defect held. A relaxation stops, often at its first step in the second functional, once it is predicted to gain under 4 meV more in the first or 8 meV in the second, and that gain is counted. One that runs out of steps may have up to 50 meV left. The size correction (after Kumagai and Oba) uses a static permittivity of 8.7 to 9.2 by axis.", "Only the nearest neighbours are listed, so longer bonds may be left out.", "The remaining notes are on the crystal's structure and ground state.", "The gap in r²SCAN is typically 20 to 30% too narrow, by our tests."], "caution": "The crystal's structure or ground state is in some doubt; see the notes after the results.", "structure": {"cell": {"a": 3.903, "c": 6.411}, "sites": [["Zn", "1a", 0, 0, 0], ["Zn", "1b", "1/3", "2/3", 0.4775], ["Se", "1a", 0, 0, 0.6166], ["S", "1b", "1/3", "2/3", 0.1136]], "relaxed_in": "r²SCAN", "starting_structure": "a calculated one from the Open Quantum Materials Database"}, "values": {"host_band_gap_eV": 3.28, "stable_charges": [1, -1], "transition_levels": [{"charges": "+1/-1", "above_valence_band_eV": 2.59, "below_conduction_band_eV": 0.69}]}, "ground_state": {"method": "r²SCAN", "program": "our DFT code", "energy_above_hull_meV_per_atom": 16, "magnetic_order": "none"}, "notes_on_the_results": {"notes": ["VASP then ran DD-RSH-CAM on five of the defect's structures and on the perfect cell, with the atoms held. Those are the states that were stable in r²SCAN or might become so, and the hybrid hasn't tested any other charge. The valence-band top is the perfect cell's highest level, moved by r²SCAN's step from its k-point to the true top, and the gap of 3.3 eV is DD-RSH-CAM's by our DFT code. DD-RSH-CAM's share of exact exchange falls from 100% at short range to 17% at long range, which is the inverse of the crystal's electronic permittivity, and is half way between at 0.4 Å.", "As the Fermi level rises through the gap, the defect's charge goes from +1 to −1. (+1/−1) lies 2.59 eV above the valence-band top and 0.69 eV below the conduction-band bottom. It takes more than one electron at once (negative U), and there the charge 0 lies 0.35 eV higher.", "Counting from the valence-band top, the study from r²SCAN's energies, in HSE06's gap of 2.7 eV, has (+1/−1) at 2.08 eV. That puts (+1/−1) 0.58 eV below HSE06's conduction-band bottom.", "At a charge of +1, it has 3 Zn at 2.15 to 2.20 Å, where Se had 4 Zn at 2.42 to 2.46 Å (of which 1 Zn is now 3.75 Å away), and lies 0.6 Å off the site. At a charge of −1, it has 3 Zn at 1.97 to 2.30 Å, where Se had 4 Zn at 2.42 to 2.46 Å (of which 1 Zn is now 3.05 Å away), and lies 1.2 Å off the site, and 3 Zn atoms have moved 0.6 to 0.7 Å towards the defect's site.", "The remaining notes are on the crystal's structure and ground state.", "Another structure of this formula, one from the Materials Project in space group P-4m2, lies 6 meV per atom below the crystal."]}, "run_times": {"this_property": ["Our DFT code, r²SCAN DFPT permittivity and Born charges with their ground state (4 atoms, 240 k-points, further k-points of its own for the field's response): 21 s on 4 vCPUs (AMD EPYC).", "Our DFT code, RPA@r²SCAN dielectric matrix at one q-point with its ground state (4 atoms, 9 k-points, 759 empty bands, 150 eV screening cutoff): 16 s on 4 vCPUs (AMD EPYC).", "Our DFT code, DD-RSH-CAM single point (4 atoms, 144 k-points): 18 s on 16 vCPUs (AMD EPYC).", "Our DFT code, r²SCAN single point (4 atoms, 144 k-points): 4 s on 4 vCPUs (AMD EPYC).", "Our DFT code, HSE06 single point (4 atoms, 144 k-points): 11 s on 16 vCPUs (AMD EPYC).", "Our DFT code, r²SCAN single point with band energies (4 atoms, 288 k-points, bands at 4 k-points): 7 s on 4 vCPUs (AMD EPYC).", "Our DFT code, r²SCAN DFPT Γ-point phonons, permittivity and Born charges with their ground state (4 atoms, 240 k-points, further k-points of its own for the field's response): 36 s on 4 vCPUs (AMD EPYC).", "pydefect, finite-size charge corrections, 26 runs: 2 to 3 s each on 4 vCPUs, summing to 67 s.", "Its runs, timed or not, include those on the perfect crystal, and the semilocal search for the defect's structures."]}}